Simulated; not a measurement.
{"formula": "C16H12K2O6", "space_group": "P2_1/c", "property": "point defect", "of": {"defect": "H vacancy", "site": ["H", "4e", 0.1917, 0.7118, 0.2439]}, "method": {"name": "HSE06 supercell at one k-point, with the atoms held where r²SCAN+rVV10 left them after a search in PBEsol, and corrected for its size", "program": "VASP 6.6.1, with our DFT code for the band gap and the permittivities, and pydefect 0.10.1 for the correction"}, "notes": ["Only the nearest neighbours are listed, so longer bonds may be left out.", "The remaining notes are on the crystal's structure and ground state.", "The gap in r²SCAN+rVV10 is typically 20 to 30% too narrow, by our tests."], "caution": "Some of these results are doubtful; see the notes after them.", "values": {"host_band_gap_eV": 4.7, "stable_charges": [1, 0, -1], "transition_levels": [{"charges": "+1/0", "above_valence_band_eV": 2.31, "below_conduction_band_eV": 2.39}, {"charges": "0/-1", "above_valence_band_eV": 3.36, "below_conduction_band_eV": 1.34}]}, "structure": {"cell": {"a": 18.119, "b": 3.916, "c": 11.206, "beta": 108.36}, "sites": [["K", "4e", 0.0613, 0.1816, 0.1496], ["H", "4e", 0.1917, 0.7118, 0.2439], ["H", "4e", 0.2321, 0.1177, 0.6132], ["H", "4e", 0.3221, 0.5962, 0.7471], ["H", "4e", 0.362, 0.1891, 0.1178], ["H", "4e", 0.4356, 0.6427, 0.5472], ["H", "4e", 0.492, 0.2308, 0.1055], ["C", "4e", 0.1225, 0.7137, 0.9236], ["C", "4e", 0.2022, 0.5956, 0.9281], ["C", "4e", 0.2288, 0.6548, 0.8255], ["C", "4e", 0.2515, 0.0712, 0.5326], ["C", "4e", 0.3015, 0.5457, 0.8263], ["C", "4e", 0.3249, 0.1822, 0.5353], ["C", "4e", 0.3492, 0.1301, 0.4304], ["C", "4e", 0.4678, 0.068, 0.0228], ["O", "4e", 0.0805, 0.6559, 0.3218], ["O", "4e", 0.1012, 0.674, 0.0197], ["O", "4e", 0.4186, 0.2395, 0.4211]], "relaxed_in": "r²SCAN+rVV10", "starting_structure": "a measured one from the Crystallography Open Database"}, "ground_state": {"method": "r²SCAN+rVV10", "program": "our DFT code", "energy_above_hull_meV_per_atom": 178, "magnetic_order": "none"}, "notes_on_the_results": {"notes": ["Charges from +3 to −1 were calculated, in a supercell of 216 atoms whose images lie 11.2 Å apart. There, at one mean-value k-point, away from Γ, VASP relaxed eleven defect structures with PBEsol, and then, with r²SCAN+rVV10, the best at each charge that the defect held. A relaxation stops, often at its first step in the second functional, once it is predicted to gain under 4 meV more in the first or 8 meV in the second, and that gain is counted. One that runs out of steps may have up to 50 meV left. The size correction (after Kumagai and Oba) uses a static permittivity of 3.1 to 4.4 by axis. Of three sites it is on the one that is lowest at a charge of +1, by 0.72 and 2.64 eV in PBEsol. Its other charges were started only there, and on another site its levels may differ. Of the six sites that H has, only three were calculated.", "VASP then ran HSE06 on three of the defect's structures and on the perfect cell, with the atoms held. Those are the states that were stable in r²SCAN or might become so, and the hybrid hasn't tested any other charge. The valence-band top is the perfect cell's highest level, moved by r²SCAN's step from its k-point to the true top, and the gap of 4.7 eV is HSE06's by our DFT code.", "As the Fermi level rises through the gap, the defect's charge goes from +1 to 0, then −1. (+1/0) lies 2.31 eV above the valence-band top and 2.39 eV below the conduction-band bottom. (0/−1) lies 3.36 eV above the valence-band top and 1.34 eV below the conduction-band bottom.", "Counting from the valence-band top, the study from r²SCAN+rVV10's energies, in the same gap, has (+1/0) at 2.07 eV; (0/−1) at 3.33 eV.", "At a charge of +1, one O atom nearby moves 1.9 Å towards the site, and then has 2 C at 1.40 Å, while one other O atom moves 1.7 Å towards the site. At a charge of 0, with one unpaired electron and 74% of the atoms' spin on one C, its nearest C (at first 1.08 Å away) moves about 0.05 Å outwards. At a charge of −1, its nearest C (at first 1.08 Å away) moves about 0.15 Å inwards.", "HSE06 often makes so wide a gap too narrow, by a few tenths of an eV or, in the widest, by over 2 eV, so levels may lie further from one edge or both than is given, and one just inside the true gap may be missed."], "on_the_method": {"known_error": "This sort of defect wasn't checked systematically, but donors' levels deeper than 0.1 eV were 0.3 eV from measured ones on average, and anion vacancies' 0.5 eV."}}, "run_times": {"this_property": ["Our DFT code, r²SCAN single point, 2 runs (72 atoms): 9 s (18 k-points) and 20 s (60 k-points) on 16 vCPUs (AMD EPYC).", "Our DFT code, r²SCAN single point with band energies, 3 runs (72 atoms): from 15 s (18 k-points, bands at 11 k-points) to 22 s (18 k-points, bands at 37 k-points) on 16 vCPUs (AMD EPYC), summing to 52 s.", "Our DFT code, HSE06 single point with band energies (72 atoms, 10 k-points, bands at 1 k-point): 3.0 min on 32 vCPUs (AMD EPYC).", "Our DFT code, r²SCAN DFPT Γ-point phonons, permittivity and Born charges with their ground state (72 atoms, 18 k-points, further k-points of its own for the field's response): 4.6 min on 16 vCPUs (AMD EPYC).", "pydefect, finite-size charge corrections, 12 runs: 2 to 4 s each on 4 vCPUs (AMD EPYC), summing to 42 s.", "Its runs, timed or not, include those on the perfect crystal, and the semilocal search for the defect's structures."]}}